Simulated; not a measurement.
{"formula": "LiBr", "space_group": "Fm-3m", "property": "the gap, split-off energies, and Rashba and valley splittings of an insulator", "method": {"name": "a study of the band edges with spin–orbit coupling, starting from the crystal as relaxed in r²SCAN", "program": "dft", "settings": {"functional": "r2SCAN"}, "run_in": "r²SCAN with spin–orbit coupling", "as_run": ["The DFT code calculated the crystal again in r²SCAN with spin–orbit coupling, self-consistently and with no atom moved."], "in_general": "The DFT code finds the band edges self-consistently with spin–orbit coupling, on the ground state's structure. A Rashba or other linear coefficient is half the slope at which the spins' branches part, from where time reversal joins them. In r²SCAN, split-off energies lie typically 5% under the measurements in Carrier and Wei (arXiv:cond-mat/0403409). One giant Rashba splitting matches Sakano's photoemission (arXiv:1205.3005). The gaps are too narrow. The DFT code gives the levels and spins. Our own scripts take their differences and slopes, and take the crystal field out of a split-off energy by Hopfield's model."}, "notes": ["The DFT code calculated the crystal again in r²SCAN with spin–orbit coupling, self-consistently and with no atom moved.", "The crystal has an inversion, which with time reversal keeps every level twofold, so no band's spins are split."], "values": {"band_gap_with_spin–orbit_coupling_in_r²SCAN_in_eV": 5.7, "split-off_energy_of_the_valence_edge_in_r²SCAN_in_eV": null, "spin_splitting_at_the_valence_edge_in_r²SCAN_in_meV": 0, "linear_coefficient_of_the_valence_edge's_spin_splitting_in_r²SCAN_in_eV_Å": 0, "share_of_Rashba's_pattern_in_the_valence_edge's_spins_in_r²SCAN_in_%": 0, "share_of_the_valence_edge's_spins_on_one_axis_in_r²SCAN_in_%": null, "overall_share_of_the_valence_edge's_spins_on_one_axis_in_r²SCAN_in_%": null, "split-off_energy_of_the_conduction_edge_in_r²SCAN_in_eV": null, "spin_splitting_at_the_conduction_edge_in_r²SCAN_in_meV": 0, "linear_coefficient_of_the_conduction_edge's_spin_splitting_in_r²SCAN_in_eV_Å": 0, "share_of_Rashba's_pattern_in_the_conduction_edge's_spins_in_r²SCAN_in_%": 0, "share_of_the_conduction_edge's_spins_on_one_axis_in_r²SCAN_in_%": null, "overall_share_of_the_conduction_edge's_spins_on_one_axis_in_r²SCAN_in_%": null, "valley_splitting_of_the_valence_edge_in_r²SCAN_in_meV": 0}, "structure": {"cell": {"a": 5.481}, "sites": [["Li", "4a", 0, 0, 0], ["Br", "4b", 0.5, 0.5, 0.5]], "relaxed_in": "r²SCAN", "starting_structure": "a measured one from the Crystallography Open Database"}, "notes_on_the_results": {"notes": ["Band gap with the coupling: 5.70 eV, direct, at Γ, against 5.87 eV without it.", "Without the coupling, neither edge is a threefold level that lies clear of the other bands, so no split-off energy is given."]}, "run_times": {"this_calculation": ["r²SCAN+SOC single point with band energies (2 atoms, 6×6×6 k-mesh, with a search for the band edges over many further k-points): 4 s on 4 vCPUs (Intel Xeon)."]}}